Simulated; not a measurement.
{"formula": "AuRhF6", "space_group": "C2/m", "property": "relaxed structure and formation energy", "method": {"name": "r²SCAN+rVV10", "program": "our DFT code", "known_error": "On layered crystals in our tests, it missed measured formation enthalpies by 0.08 eV per atom and volumes by 1.9% on average; but in 131 F-rich crystals, r²SCAN+rVV10, mostly without a U, made every volume smaller than the measured one, by 6% on average. Its competing phases and elements may have used any of our builds. Put on one zero, their energies agreed within 0.13 meV per atom in nine of ten, but about one magnetic run in fifty ended in another state."}, "notes": ["A learned potential took the relaxation's first steps, and DFT finished it. No distortion of lower symmetry was looked for, except any that an order of spins or orbitals brings, so the crystal may be unstable against one.", "The values with spin–orbit coupling rest on a further run, with no atom moved. All the others leave it out. In our tests on six compounds, our DFT code and VASP differed by 0.01 eV per atom on average in the coupling's effect on the formation energy.", "The hull is built from a list of measured and predicted phases of these elements, in the same method. Most of those were relaxed by a learned potential and then loosely by DFT, which in a few left the potential's cell as it was.", "In our tests the cohesive energies of 22 transition metals missed by 0.4 eV per atom on average, and a compound carries its elements' errors in proportion.", "A label such as F1 counts that element's sites, in the structure's order.", "The formation energy is relative to fcc Au, fcc Rh and F₂ molecules.", "Our list of phases has no other structure of this formula, so none was compared."], "caution": "Some of these results are doubtful; see the notes after them.", "structure": {"cell": {"a": 5.124, "b": 7.835, "c": 5.096, "beta": 95.86}, "sites": [["Au", "2a", 0, 0, 0], ["Rh", "2d", 0, 0.5, 0.5], ["F", "4i", 0.178, 0, 0.6744], ["F", "8j", 0.1743, 0.3416, 0.7465]], "relaxed_in": "r²SCAN+rVV10", "before_relaxation": {"source": "a calculated one from the Alexandria database", "space_group": "C2/m", "cell": {"a": 5.227, "b": 8.633, "c": 5.286, "beta": 96.34}, "sites": [["Au", "2a", 0, 0, 0], ["Rh", "2d", 0, 0.5, 0.5], ["F", "4i", 0.1858, 0, 0.678], ["F", "8j", 0.1746, 0.3529, 0.738]]}}, "values": {"formation_energy_eV_per_atom": -1.391, "energy_above_hull_meV_per_atom": 102, "cohesive_energy_eV_per_atom": 3.26, "band_gap_eV": 0.18, "gap_is_direct": false, "least_direct_gap_eV": 0.31, "density_g_per_cm3": 6.75, "volume_Å3_per_atom": 12.72, "magnetic_order": "none", "formation_energy_with_spin_orbit_eV_per_atom": -1.402, "band_gap_with_spin_orbit_eV": 0.18, "least_direct_gap_with_spin_orbit_eV": 0.28, "dimensions_of_bonding": 2, "is_polar": false, "nearest_neighbours_Å": {"Rh–F": 1.92, "Au–F": 1.97}, "neighbours": {"Au": "6 F (2 at 1.97 and 4 at 2.36 Å, the nearest two 180° apart)", "Rh": "6 F (4 at 1.92 and 2 at 1.95 Å) [RhF₆ octahedron, angles 81 to 99°]", "F1": "1 Rh at 1.95 Å and 1 Au at 1.97 Å (Rh–F–Au 150°)", "F2": "1 Rh at 1.92 Å and 1 Au at 2.36 Å (Rh–F–Au 106°)"}, "shortest_distances_of_other_pairs_Å": {"Au–Rh": 3.42}, "lowest_mixture_of_other_formulas": [{"formula": "AuF3", "space_group": "P6_122", "share_of_atoms": 0.5, "formation_energy_eV_per_atom": -1.153, "structure_is_from": "the Materials Project"}, {"formula": "RhF3", "space_group": "R-3c", "share_of_atoms": 0.5, "formation_energy_eV_per_atom": -1.832, "structure_is_from": "the Materials Project"}], "energy_above_that_mixture_meV_per_atom": 102}, "notes_on_the_results": {"notes": ["With a gap as narrow as this crystal's, r²SCAN+rVV10 can put the wrong valley lowest, as it does in Ge.", "Through its 6 F, Au shares edges with 2 Rh, and corners with 2 Rh. Through its 6 F, Rh shares edges with 2 Au, and corners with 2 Au.", "The strongest bonds, judged by their lengths, form layers, and the shortest contact between those is F–F at 2.70 Å.", "No lower state came from starting with parallel or opposed spins.", "The band gap is indirect, from a point near k = (0.54, 0.01, −0.41) to a point near k = (0.2, 0, 0.33). The least direct gap lies at a point near k = (0.22, 0, 0.31). Here k is in the reciprocal axes of the conventional cell.", "Spin–orbit coupling changes the gap by at most a third, and on average narrows the direct gaps by under a third of the least one, so the bands are taken not to be inverted by it.", "In r²SCAN+rVV10, a gap as narrow as this crystal's is often half the real one, or less."]}, "run_times": {"relaxation_and_ground_state": ["The learned potential PET-MAD, first guess at the structure, which DFT may not use (8 atoms): 11 s on 4 vCPUs (AMD EPYC).", "Our DFT code, r²SCAN+rVV10 single point, 8 runs (8 atoms): from 7 s (128 k-points, light settings) to 18 s (96 k-points, spin-polarised) on 4 vCPUs (AMD EPYC), summing to 81 s.", "Our DFT code, r²SCAN+rVV10 single point, 7 runs: from 6 s (16 atoms, 72 k-points, spin-polarised, light settings) to 16 s (32 atoms, 48 k-points, spin-polarised, light settings) on 16 vCPUs (AMD EPYC), summing to 64 s.", "Our DFT code, r²SCAN+rVV10 relaxation, 2 runs (8 atoms): 10 s (180 k-points, 10 steps) and 10 s (384 k-points, 3 steps) on 16 vCPUs (AMD EPYC).", "Our DFT code, r²SCAN+rVV10 single point with band energies (8 atoms, 216 k-points, bands at 321 k-points): 10 s on 16 vCPUs (AMD EPYC).", "Our DFT code, r²SCAN+rVV10 single point with band energies (8 atoms, 216 k-points, bands at 28 k-points): 11 s on 4 vCPUs (AMD EPYC).", "Our DFT code, r²SCAN+rVV10+SOC single point with band energies, 2 runs (8 atoms, 128 k-points): 7 s (bands at 14 k-points) and 11 s (with a search for the band edges over many further k-points) on 16 vCPUs (AMD EPYC).", "Together these used 37 vCPU-minutes."]}}